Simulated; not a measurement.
{"formula": "BaRhIr2Ga4", "space_group": "R-3m", "property": "Mössbauer parameters", "of": {"nucleus": "193Ir"}, "method": {"name": "r²SCAN", "program": "dft", "known_error": "These runs use's own PAW data, which differ from the ground state's."}, "notes": ["Spin–orbit coupling is left out, which can move the gradients at and beside Ir. In our tests it moved some heavy elements' by next to nothing, and Bi's in Bi₂Se₃ by over half."], "values": {"sites": {"Ir": {"isomer_shift_mm_per_s": -0.23, "quadrupole_splitting_mm_per_s": -0.06, "Vzz_1e21_V_per_m2": -0.36, "asymmetry": 0, "Vzz_axis": "along c (towards a neighbouring Ga)"}}}, "structure": {"cell": {"a": 4.236, "c": 28.881}, "sites": [["Ba", "3a", 0, 0, 0], ["Rh", "3b", 0, 0, 0.5], ["Ir", "6c", 0, 0, 0.2266], ["Ga", "6c", 0, 0, 0.1344], ["Ga", "6c", 0, 0, 0.4121]], "relaxed_in": "r²SCAN", "starting_structure": "a calculated one from the Alexandria database"}, "ground_state": {"method": "r²SCAN", "program": "dft", "energy_above_hull_meV_per_atom": 69, "magnetic_order": "none"}, "notes_on_the_results": {"notes": ["The parameters are for atoms at rest. Velocities are for the γ ray of 73 keV. The splitting has the sign of eQVzz, for the ground level's tabulated quadrupole moment Q of +751 mb (Stone, IAEA, INDC(NDS)-0833, 2021).", "By Löwdin's projections in the DFT code, Ir's d orbitals hold 8.13 electrons, and dxy + dx²−y² − (dxz + dyz)/2 − dz² is −0.04, with z along the axis of Vzz. These counts move charge from anions to cations, so they compare only between sites with like neighbours, and to about 0.03 electron. A positive imbalance makes Vzz more positive, but uneven p orbitals, which aren't counted, often outweigh it.", "The isomer shift is against Ir metal, from the density at the nucleus by a straight line that is fitted to the measured shifts of 7 sites. So few sites make the known error itself unsure, and five of them are complex ions, which we calculated in salts of our own choice."]}, "run_times": {"this_property": ["r²SCAN single point with electric field gradients (8 atoms, 3,267 k-points): 71 s on 4 vCPUs (Intel Xeon).", "r²SCAN single point with electric field gradients on a coarser k-mesh as a check (8 atoms, 1,350 k-points): 85 s on 4 vCPUs (Intel Xeon).", "r²SCAN single point (8 atoms, 722 k-points): 17 s on 4 vCPUs (AMD EPYC).", "Together these used 12 vCPU-minutes."]}}